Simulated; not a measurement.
{"formula": "Cu2CdGeTe2S2", "space_group": "C2", "property": "doping limits", "method": {"name": "r²SCAN supercells of the charged native defects, at one k-point, corrected for their size, and set against HSE06's band edges", "program": "VASP 6.6.1, with our DFT code for the band edges and the permittivity, and pydefect 0.10.1 for the correction", "known_error": "Where two crystals' limits differed by 0.75 eV or more, the one with the lower value had reached the higher measured carrier density in 26 of 26 p-type pairs, mostly against three oxides, and 36 of 47 n-type ones, and in wide gaps the limits can be too hopeful by 0.7 eV or more."}, "notes": ["A limit is the Fermi level at which the first of these native defects costs nothing, and says nothing of whether a dopant dissolves or is shallow.", "The remaining notes are on the crystal's structure and ground state.", "r²SCAN puts Cu's and Ag's filled d levels too high, so such a compound's gap is typically 0.6 to 1.1 eV too narrow, and can close."], "caution": "Some of these results are doubtful; see the notes after them.", "values": {"host_band_gap_eV": 1.04, "p_type_limit_above_valence_band_eV": 0.01, "n_type_limit_below_conduction_band_eV": 0.39, "growth_for_these_limits": "the best for each doping"}, "structure": {"cell": {"a": 12.505, "b": 5.831, "c": 5.839, "beta": 116.08}, "sites": [["Cu", "4c", 0.2502, 0, 0.3031], ["Cd", "2a", 0, 0.479, 0], ["Ge", "2b", 0, 0.0397, 0.5], ["Te", "4c", 0.142, 0.7794, 0.8721], ["S", "4c", 0.1306, 0.2427, 0.3984]], "relaxed_in": "r²SCAN", "starting_structure": "a calculated one from the Open Quantum Materials Database"}, "ground_state": {"method": "r²SCAN", "program": "our DFT code", "energy_above_hull_meV_per_atom": 41, "magnetic_order": "none"}, "notes_on_the_results": {"notes": ["The limits are from vacancies of Cu, Cd, Ge, Te and S; interstitial Cu, Cd, Ge, Te and S; the antisites S on Cu, S on Cd, S on Ge, Te on Cu, Te on Cd, Te on Ge, Cu on S, Cu on Te, Cd on S, Cd on Te, Cd on Cu, Ge on Cu, Ge on Cd, Cu on Cd, Cu on Ge, Cd on Ge, Ge on S and Ge on Te. Net charges are in brackets, with any spin. With its electrons paired, each is taken at its usual charges, or, if it has none, at growing charges of both signs, up to one that is too great for it, and beyond 4 only as far as its ions' full charges lead. Unpaired electrons are tried where one of those states has a level for them. A listed state needn't be the defect's stable one anywhere in the gap, and at a high charge may include carriers that the host traps beside it. The supercell has 48 atoms, and its images lie 10.8 Å apart. There, at one mean-value k-point, away from Γ, VASP relaxed 113 defect structures with PBEsol, and then, with r²SCAN, each defect's best at each charge that it held. A relaxation stops, often at its first step in the second functional, once it is predicted to gain under 4 meV more in the first or 8 meV in the second, and that gain is counted. One that runs out of steps may have up to 50 meV left. The size correction (after Kumagai and Oba) uses a static permittivity of 12.1 to 13.6 by axis, from our DFT code's perturbation theory with r²SCAN. That functional gives this crystal a direct gap of only 0.41 eV, so the permittivity is a rough one, from a coarse k-mesh that avoids the points of high symmetry.", "Aligned by the mean electrostatic potential, HSE06's valence-band top lies 0.51 eV below r²SCAN's, and its conduction-band bottom 0.12 eV above r²SCAN's, whose gap is 0.41 eV with the supercell's settings. These values leave out spin–orbit coupling, which narrows the ground state's gap by 0.05 eV. The chemical potentials are bounded by the crystal's competing phases, calculated in our DFT code with r²SCAN at 0 K. Any lower form of its own formula is ignored. These energies put the crystal 41 meV per atom above its competing phases of other formulas, so it is taken as level with them, which narrows the chemical potentials' range or fixes them.", "p-type limit: 0.01 eV, counted from the valence-band top into the gap. With the Fermi level there, Cd on Cu (+) costs nothing. By HSE06's edges that is too near the edge to tell whether p-type doping is hindered. This is with chemical potentials, counted from the elements at 0 K, of −0.19 eV for Cu, −1.00 eV for Cd, 0.00 eV for Ge, −0.13 eV for Te and −0.72 eV for S, in equilibrium with elemental Ge, solid CdTe from the Materials Project, solid GeTe from Alexandria, solid Cu₅Ge₂S₇ (structure by analogy) and solid Cu₅Ge₂Te₇ (structure by analogy). The limit depends on how stable solid GeTe and solid Cu₅Ge₂Te₇ really are, for which only a predicted structure was used.", "In that growth, with the Fermi level at the valence-band top, the formation energies, in the order in which the donors would pin it, are −0.01 eV for Cd on Cu (+), 0.32 eV for Ge on Cd (2+), 0.87 eV for Ge on Cu (3+), 0.43 eV for Ge on Cd (+, spin 1/2), 0.61 eV for Ge on Cu (+), 1.24 eV for Ge on Cu (2+, spin 1/2), 0.68 eV for interstitial Cu (+), 1.58 eV for interstitial Cd (2+), 2.65 eV for Te on Cu (3+), 1.80 eV for interstitial Ge (2+), 2.01 eV for Te on Cu (2+, spin 1/2), 2.34 eV for Te on Cd (2+), 2.51 eV for Te on Ge (2+), 2.55 eV for Cd on S (2+), 2.79 eV for Cd on Te (2+), 1.59 eV for Te on Cu (+), 1.63 eV for Cu on S (+), 1.88 eV for Cu on Te (+), 3.78 eV for S on Ge (2+), 1.91 eV for Te on Cd (+, spin 1/2), 2.08 eV for Te on Ge (+, spin 1/2), 2.38 eV for interstitial Cd (+, spin 1/2), 2.40 eV for interstitial Ge (+, spin 1/2), 2.41 eV for S on Cu (+), 2.45 eV for Cd on Te (+, spin 1/2), 2.47 eV for Cd on S (+, spin 1/2) and 3.16 eV for S on Ge (+, spin 1/2). Where a defect costs more at a greater charge, by these energies it never takes that charge with the Fermi level in the gap. Cd on Cu (+) has 2 S at 2.54 Å and 2 Te at 2.78 Å, where Cu had 2 S at 2.29 Å and 2 Te at 2.60 Å.", "n-type limit: 0.39 eV, counted from the conduction-band bottom into the gap. With the Fermi level there, the Cu vacancy (−) and Cu on Cd (−) cost nothing. This is with chemical potentials, counted from the elements at 0 K, of −0.28 eV for Cu, −1.09 eV for Cd, −0.08 eV for Ge, −0.05 eV for Te and −0.63 eV for S, in equilibrium with solid CdTe from the Materials Project, solid GeTe from Alexandria, solid Cu₅Ge₂S₇ (structure by analogy) and solid Cu₅Ge₂Te₇ (structure by analogy). The limit depends on how stable solid GeTe and solid Cu₅Ge₂Te₇ really are, for which only a predicted structure was used.", "In that growth, with the Fermi level at the conduction-band bottom, the formation energies, in the order in which the acceptors would pin it, are −0.39 eV for the Cu vacancy (−), −0.39 eV for Cu on Cd (−), −0.25 eV for the Cd vacancy (2−), 0.47 eV for Cd on Ge (2−), 0.51 eV for Cu on Ge (2−, spin 1/2), 0.92 eV for Cu on Ge (3−), 2.34 eV for the Ge vacancy (4−), 1.83 eV for the Ge vacancy (3−, spin 1/2), 1.38 eV for Ge on Te (2−), 3.51 eV for Cd on Te (4−), 1.82 eV for Ge on S (2−), 2.85 eV for Cd on Te (3−, spin 1/2), 1.91 eV for the S vacancy (2−), 2.88 eV for Cu on Te (3−), 2.95 eV for Cu on S (3−), 4.24 eV for Cd on S (4−), 2.12 eV for the Te vacancy (2−), 1.20 eV for Cd on Ge (−, spin 1/2), 2.60 eV for Cu on Te (2−, spin 1/2), 2.62 eV for Cd on Te (2−), 2.72 eV for Cu on S (2−, spin 1/2), 3.08 eV for interstitial S (2−), 3.15 eV for Cd on S (2−), 1.59 eV for Ge on S (−, spin 1/2), 1.72 eV for the S vacancy (−, spin 1/2), 3.56 eV for interstitial Te (2−), 1.97 eV for Ge on Te (−, spin 1/2), 1.99 eV for the Te vacancy (−, spin 1/2), 2.37 eV for Cu on S (−), 2.45 eV for Cu on Te (−), 2.58 eV for interstitial S (−, spin 1/2), 2.59 eV for Cd on Te (−, spin 1/2) and 3.00 eV for interstitial Te (−, spin 1/2). Where a defect costs more at a greater charge, by these energies it never takes that charge with the Fermi level in the gap. Around the Cu vacancy (−), its 2 nearest S (at first 2.29 Å away) move about 0.05 Å outwards, and its 2 nearest Te (at first 2.60 Å away) move about 0.15 Å inwards.", "The S vacancy (2+), the S vacancy (+), the Te vacancy (2+), the Te vacancy (+), interstitial Ge (4+), interstitial Ge (3+), S on Cu (3+), S on Cu (2+), S on Cd (4+), S on Cd (2+), S on Cd (3+), S on Cd (+), Te on Cd (4+), Te on Cd (3+), Cu on S (3+), Cu on S (2+), Cu on Te (3+), Cu on Te (2+), Cd on S (4+), Cd on S (3+), Cd on Te (4+), Cd on Te (3+) and the Cd vacancy (−) are left out, since each doesn't hold that charge here, and takes electrons from the valence band or from distant atoms. Cd on S (−) and Cd on S (3−) are left out, since each doesn't hold that charge here, and gives electrons to the conduction band or to distant atoms. Whether a defect holds a charge was tested only in PBEsol or r²SCAN, so a state that is left out might be held with the Fermi level between r²SCAN's band edge and HSE06's. The p-type limit lies beyond r²SCAN's own band edge, so such a state could pin the Fermi level sooner. A hole or an electron in a wide orbital that is made of a band's own states is taken to move with that band's edge from r²SCAN to HSE06. The formation energies above include that change, which is 1.02 eV for S on Ge (2+), 0.51 eV for S on Ge (+, spin 1/2), 1.02 eV for Te on Cu (3+), 0.51 eV for Te on Cu (2+, spin 1/2), 1.02 eV for Te on Cd (2+), 0.51 eV for Te on Cd (+, spin 1/2), 1.02 eV for Te on Ge (2+), 0.51 eV for Te on Ge (+, spin 1/2), 1.02 eV for Cd on S (2+), 0.51 eV for Cd on S (+, spin 1/2), 1.02 eV for Cd on Te (2+), 0.51 eV for Cd on Te (+, spin 1/2), 0.51 eV for Ge on Cu (2+, spin 1/2), 0.12 eV for the Te vacancy (−, spin 1/2), 0.51 eV for Cd on Ge (−, spin 1/2) and 0.51 eV for Ge on Te (−, spin 1/2)."]}, "run_times": {"this_property": ["Our DFT code, r²SCAN single point (8 atoms, 48 k-points): 9 s on 4 vCPUs (AMD EPYC).", "Our DFT code, HSE06 single point with band energies (8 atoms, 75 k-points, bands at 1 k-point): 76 s on 16 vCPUs (AMD EPYC).", "Our DFT code, r²SCAN single point with band energies (8 atoms, 5×5×5 k-mesh, bands at 4 k-points): 16 s on 4 vCPUs (AMD EPYC).", "Our DFT code, r²SCAN DFPT permittivity and Born charges with their ground state (8 atoms, 48 k-points): 2.9 min on 16 vCPUs (AMD EPYC).", "Our DFT code, r²SCAN DFPT Γ-point phonons with their ground state (8 atoms, 48 k-points): 14 min on 16 vCPUs (AMD EPYC).", "pydefect, finite-size charge corrections, 175 runs: 1 to 4 s each on 4 vCPUs (AMD EPYC), summing to 7.9 min.", "Its runs, timed or not, include those on the perfect crystal, and any on an element, but not those behind its hull of competing phases."]}}